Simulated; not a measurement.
{"formula": "YF3", "space_group": "Pm-3m", "property": "orbital make-up of the electronic states", "method": {"name": "r²SCAN, with Löwdin's projections of the states", "program": "our DFT code", "known_error": "In our tests on 61 crystals, our DFT code and VASP agreed within 0.05 eV on a centre and 1 point on a share nine times in ten, but another choice of orbitals often changes a share by 10 to 60% of itself, and typically moves a centre by 0.1 eV, or by 0.3 for an early metal's d and 0.7 for a metal's p."}, "notes": ["Our DFT code projects the states on free atoms' orbitals, made orthogonal by Löwdin's method, and our own script averages over energy, so counts and shares are approximate.", "A shell's centre is the mean energy of the middle 80% of its filled states, over all its element's atoms, and its marks are the means around their 10% and 90% points. Its count includes its share of the bonds, so a formally empty shell has one too.", "What a shell has below the lowest energy that is counted, as in the 2s bands of N, O and F, is left out, so its count can be short.", "Energies are from the valence-band top, and states are counted down to −12 eV. A shell may have gaps between its marks, so its centre is a mean and needn't be a level. Weight in a distant band can pull a mark far out, and the centre too.", "The shares of the highest filled and the lowest empty state are means over any states that are degenerate with them. Those within 0.3 eV can differ, since a flatter band nearby can outweigh that state.", "The d shell of Y is wide enough to take in part of the neighbours' states, so its weight in the filled states can be too high.", "The remaining notes are on the crystal's structure and ground state.", "A real form can lie above another if it is made at high pressure or temperature. DFT can also misrank two forms, as r²SCAN puts rutile above anatase, and hcp Co above bcc.", "The gap of a halide in r²SCAN is typically 25 to 35% too narrow, by our tests."], "caution": "Some of these results are doubtful; see the notes after them.", "structure": {"cell": {"a": 4.352}, "sites": [["Y", "1a", 0, 0, 0], ["F", "3d", 0.5, 0, 0]], "relaxed_in": "r²SCAN", "starting_structure": "a calculated one from the Alexandria database"}, "values": {"filled_shells": {"Y 4d": {"electrons_per_atom": 0.9, "centre_eV": -1.47, "lower_mark_eV": -2.3, "upper_mark_eV": -0.8}, "F 2p": {"electrons_per_atom": 5.6, "centre_eV": -0.86, "lower_mark_eV": -1.9, "upper_mark_eV": -0.2}}, "shares_within_0.3_eV_of_the_valence_band_top_percent": {"F 2p": 100}, "shares_within_0.3_eV_of_the_conduction_band_bottom_percent": {"F 2p": 1, "the rest": 99}, "shares_of_the_highest_filled_state_percent": {"F 2p": 100}, "shares_of_the_lowest_empty_state_percent": {"the rest": 100}}, "ground_state": {"method": "r²SCAN", "program": "our DFT code", "energy_above_hull_meV_per_atom": 111, "magnetic_order": "none"}, "notes_on_the_results": {"notes": ["The rest of the states lies in shells that aren't named, such as most elements' outer s, or in no orbital, as between the atoms. At the conduction-band bottom it is so large that the named shells are a poor description. Most metals' empty p shells aren't projected on, so their neighbours' counts and shares take in part of that weight.", "The remaining notes are on the crystal's structure and ground state.", "The crystal lies 111 meV per atom above another structure of this formula, a measured one (COD 4124705) in space group Pnma."]}, "run_times": {"this_property": ["Our DFT code, r²SCAN single point with density of states (4 atoms, 6×6×6 k-mesh, 13×13×13 k-mesh for the density of states): 5 s on 4 vCPUs (AMD EPYC)."]}}